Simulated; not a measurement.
{"formula": "RbCoTiSe3", "space_group": "P2_1/m", "property": "band gap", "method": {"name": "HSE06, without phonons or spin–orbit coupling", "program": "dft", "known_error": "In our tests on 44 magnetic insulators of 3d metals, HSE06 missed the measured gap, mostly an edge of absorption, by 0.7 eV on average, and was usually too wide."}, "notes": ["HSE06 can open a false gap in a magnetic chalcogenide, pnictide or intermetallic compound of V, Cr, Fe, Co or Ni that is really a metal, or make a real gap far too wide: in one of our tests three times the measured one.", "Coordinates of k are in the reciprocal axes of the conventional cell.", "The remaining notes are on the crystal's structure and ground state.", "A non-collinear magnetic order, of which none was calculated, may be lower.", "r²SCAN's large moments can open a gap in a chalcogenide or pnictide of Fe, Co or Ni that is really a metal, as FeSe is, though a real gap may also be over twice as wide.", "r²SCAN can choose the wrong magnetic order, or give one to a crystal that really has none.", "r²SCAN puts the magnetic metals Cr, Fe and Co too low in energy beside many of their compounds, so this crystal's energy above the hull may be too high."], "caution": "The crystal's structure or ground state is in some doubt; see the notes after the results.", "structure": {"cell": {"a": 8.902, "b": 3.745, "c": 9.779, "beta": 115.22}, "sites": [["Rb", "2e", 0.239, 0.25, 0.2552], ["Co", "2e", 0.0791, 0.25, 0.608], ["Ti", "2e", 0.6917, 0.25, 0.1635], ["Se", "2e", 0.1218, 0.25, 0.864], ["Se", "2e", 0.5246, 0.25, 0.8643], ["Se", "2e", 0.7779, 0.25, 0.4457]], "relaxed_in": "r²SCAN", "starting_structure": "a calculated one from the Alexandria database"}, "values": {"band_gap_eV": 0.84, "gap_type": "indirect", "valence_top_at": "Γ", "conduction_bottom_at": "zone-boundary point k = (0, 0, 0.5)", "least_direct_gap_eV": 0.94, "least_direct_gap_at": "Γ"}, "ground_state": {"method": "r²SCAN", "program": "dft", "energy_above_hull_meV_per_atom": 2, "band_gap_eV": 0.37, "magnetic_order": "antiferromagnetic"}, "notes_on_the_results": {"notes": ["The remaining notes are on the crystal's structure and ground state.", "Against the structure on which the magnetic orders were first compared, the lowest one's relaxation strains the crystal by up to 1.2% and shifts atoms by up to 0.12 Å."]}, "run_times": {"this_property": ["HSE06 single point with band energies, 2 runs (12 atoms, 30 k-points, bands at 9 k-points, spin-polarised): 2.2 to 4.5 min each on 16 vCPUs (Intel Xeon).", "PBEsol+U single point, 8 runs (12 atoms, 12 k-points, spin-polarised): 17 to 56 s each on 4 vCPUs (Intel Xeon), summing to 5.6 min.", "PBEsol+U search for the lowest filling of the orbitals (12 atoms, 12 k-points, spin-polarised, light settings): 9.2 min on 4 vCPUs (Intel Xeon).", "Together these used 2.8 vCPU-hours."]}}